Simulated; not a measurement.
{"formula": "Si", "space_group": "Fd-3m", "property": "the elastic constants, and the bulk, shear and Young's moduli", "method": {"name": "small strains, starting from the crystal as relaxed in r²SCAN", "program": "VASP 6.6.1", "run_in": "r²SCAN", "as_run": ["VASP strained the relaxed crystal, in r²SCAN."], "in_general": "The cell is strained slightly along each independent direction, its atoms are relaxed, and the elastic constants are read from the stresses, in the ground state's own method and magnetic order. The moduli are Hill's means for a dense polycrystal at 0 K. They say how a perfect crystal gives at first, and nothing of when it yields or breaks. Our DFT code, VASP or ABINIT gives the forces and stresses, and our own scripts fit the constants to them. Outside our DFT code they also relax the atoms, and they correct VASP's stress for its cutoff."}, "notes": ["VASP strained the relaxed crystal, in r²SCAN."], "structure": {"origin_choice": 2, "cell": {"a": 5.441}, "sites": [["Si", "8a", 0.125, 0.125, 0.125]], "relaxed_in": "r²SCAN", "starting_structure": "a measured one from the Crystallography Open Database"}, "values": {"bulk_modulus_in_GPa": 97, "shear_modulus_in_GPa": 69, "Young's_modulus_in_GPa": 168}, "notes_on_the_results": {"notes": ["Elastic constants in GPa (atoms relaxed under strains of about 1%): C₁₁ = 169, C₁₂ = 61.6, C₄₄ = 82.3.", "A polycrystal, by Hill's mean: bulk modulus 97.3 GPa, shear modulus 69.2 GPa, Young's modulus 168 GPa, Poisson's ratio 0.21."]}, "run_times": {"this_calculation": ["The learned potential PET-OMat, finite-difference Hessian to precondition DFT's relaxation, 2 runs (2 atoms): 11 to 12 s each on 4 vCPUs (AMD EPYC).", "VASP, r²SCAN relaxation in a fixed cell for the elastic constants, 2 runs (2 atoms, 11×11×11 k-mesh): 38 s (2 steps) and 57 s (3 steps) on 4 vCPUs (AMD EPYC).", "Together these used 7.9 vCPU-minutes."]}}